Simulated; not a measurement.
{"formula": "Zr2Mo4Ga3C3", "space_group": "C2/c", "property": "plasma frequency and Fermi velocity", "method": {"name": "r²SCAN", "program": "The DFT code and BoltzTraP2 26.3.1", "known_error": "In our tests on 28 metals, its plasma frequencies missed the measured ones by 13% in the median and were mostly too high, most of all in the magnets Fe and FeSn, at 1.7 and 2.6 times the measured."}, "notes": ["BoltzTraP2 interpolated the bands from 1357 irreducible k-points. The sums over the Fermi surface are at 300 K, without spin–orbit coupling. The plasma frequency is Drude's, unscreened. All electrons are taken to have one mean free path λ, which isn't calculated. Correlations that make electrons heavier are left out."], "values": {"plasma_frequency_eV": 2.47, "rms_fermi_velocity_1e5_m_per_s": 2.69, "resistivity_times_mean_free_path_1e-16_ohm_m2": 23.2, "lowest_plasma_frequency_eV": 1.84, "highest_plasma_frequency_eV": 2.82, "resistivity_times_mean_free_path_along_best_axis_1e-16_ohm_m2": 18.2, "resistivity_times_mean_free_path_along_worst_axis_1e-16_ohm_m2": 39.4}, "structure": {"cell": {"a": 9.376, "b": 5.434, "c": 13.683, "beta": 103.81}, "sites": [["Zr", "8f", 0.0442, 0.0822, 0.8896], ["Mo", "8f", 0.1106, 0.4136, 0.0794], ["Mo", "8f", 0.224, 0.4192, 0.4206], ["Ga", "4e", 0, 0.4574, 0.25], ["Ga", "8f", 0.228, 0.1415, 0.2498], ["C", "4c", 0.25, 0.25, 0], ["C", "8f", 0.0823, 0.2456, 0.5001]], "relaxed_in": "r²SCAN", "starting_structure": "a calculated one from the Open Quantum Materials Database"}, "ground_state": {"method": "r²SCAN", "program": "dft", "energy_above_hull_meV_per_atom": 0, "magnetic_order": "none"}, "notes_on_the_results": {"notes": ["The plasma frequency is 2.82 eV along b, 2.64 at 7° from a and 1.84 at 7° from the normal to the ab plane, with a root mean square of 2.47. On their own k-mesh, these sums have 0.46 states per eV and atom at the Fermi level.", "The resistivity times λ is 18.2 × 10⁻¹⁶ Ω m² along b, 20.4 at 6° from a and 39.4 at 6° from the normal to the ab plane, with a harmonic mean of 23.2."]}, "run_times": {"this_property": ["r²SCAN single point with band energies, 8 runs (24 atoms, 144 k-points): from 19 s (bands at 70 k-points) to 80 s (bands at 320 k-points) on 16 vCPUs, summing to 7.5 min.", "BoltzTraP2, band interpolation and Boltzmann transport, 4 runs (24 atoms): from 3 s (10 bands, 70 irreducible k-points) to 13 s (11 bands, 1,357 irreducible k-points) on 4 vCPUs (AMD EPYC), summing to 24 s.", "Together these used 2.0 vCPU-hours."]}}